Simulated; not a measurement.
{"formula": "Cs3PaNp2S6", "space_group": "C2/m", "property": "magnetic ground state among collinear orders", "method": {"name": "r²SCAN+rVV10", "program": "our DFT code", "known_error": "On compounds of Ce, Yb and the actinides in our tests, it told rightly whether a magnet has a net moment or is an antiferromagnet in 29 of 41, and gave moments to 30 of 43 that have no magnetic order."}, "notes": ["The moments are spins alone, and a site's is that within a sphere whose radius is about 0.4 of its atom's shortest bond.", "A label such as S2 counts that element's sites, in the structure's order.", "The values with spin–orbit coupling rest on a further run, with no atom moved and the spins started along c. All the others leave it out. A small change in an actinide's spin doesn't show that the coupling matters little.", "Few compounds of Pa have been made, so a missing competing phase is likelier than usual.", "A partly filled 5f shell has several states in r²SCAN, and a calculation can end in one that is up to 0.1 eV per atom above the lowest, with another gap and another ranking of the magnetic orders.", "The moments on protactinium and neptunium are the spins alone, without the orbital moment, which opposes the spin and is usually as large or larger. The real moments on protactinium and neptunium, and their order, may be quite different, or they may vanish.", "r²SCAN puts the filled 5f levels of protactinium and neptunium too high and the empty ones too low, which can close a gap.", "r²SCAN+rVV10 can give a metal moments that are too large, or that the real one lacks, and can choose the wrong order."], "caution": "Some of these results are doubtful; see the notes after them.", "structure": {"cell": {"a": 7.154, "b": 12.408, "c": 8.404, "beta": 106.4}, "sites": [["Cs", "2a", 0, 0, 0], ["Cs", "4g", 0, 0.3313, 0], ["Pa", "2d", 0, 0.5, 0.5], ["Np", "4h", 0, 0.1668, 0.5], ["S", "4i", 0.2378, 0, 0.6879], ["S", "8j", 0.2259, 0.3367, 0.6868]], "relaxed_in": "r²SCAN+rVV10", "starting_structure": "a calculated one from the Alexandria database"}, "values": {"magnetic_order": "antiferromagnetic", "kind_of_order_is_decided_in_this_method": true, "net_moment_μB_per_formula_unit": 0.0, "site_moments_μB": {"Pa": [1.06, -1.06], "Np": [3.72, -3.72], "S2": [0.03, -0.03]}, "with_spin_orbit": {"sizes_of_spin_moments_μB": {"Pa": 0.98, "Np": 3.55}}, "without_it_on_the_same_k_points": {"sizes_of_spin_moments_μB": {"Pa": 1.07, "Np": 3.72}}, "list_of_orders": [{"order": "the ground state's order (spins opposed in none of the Np–Np pairs at 4.13 Å and all of the Pa–Pa pairs at 8.40 Å)", "energy_meV_per_magnetic_atom": -5.6}, {"order": "parallel spins", "energy_meV_per_magnetic_atom": 0}, {"order": "spins opposed in 1/3 of the Np–Np pairs at 4.13 Å and none of the Pa–Pa pairs at 8.40 Å", "energy_meV_per_magnetic_atom": 3.1}, {"order": "spins opposed in all of the Np–Np pairs at 4.13 Å and none of the Pa–Pa pairs at 8.40 Å", "energy_meV_per_magnetic_atom": 19.2}]}, "ground_state": {"method": "r²SCAN+rVV10", "program": "our DFT code", "energy_above_hull_meV_per_atom": 9}, "repeats": [{"of": "relaxation and ground state", "report": ["VASP relaxed Cs₃PaNp₂S₆ again in r²SCAN+rVV10, from our DFT code's structure but with its own starting spins, with VASP's own PAW files and energies of the elements. Our DFT code's values are in brackets.", "It has space group C2/m, with a = 7.144 Å (7.154 Å), b = 12.411 Å (12.408 Å), c = 8.413 Å (8.404 Å), β = 106.47° (106.40°), and no atom shifted by more than 0.009 Å within the cell.", "Formation energy: −1.878 eV per atom (−1.858).", "Volume: 29.80 Å³ per atom (29.82).", "Net moment: 0.00 μB per formula unit (0.00).", "Largest site moment: 3.69 μB (3.72).", "Magnetism: antiferromagnetic, with no net moment. Spins are parallel out to 8.29 Å, and opposed in all of the Np–Pa pairs at 8.41 Å and in all of the Pa–Pa pairs at 8.41 Å. The spins form alternating (001) layers, 8.1 Å apart. The moments within atomic spheres, whose radii are about 0.4 of each atom's shortest bond and so grow with it, are Pa ±1.09, Np ±3.69, S1 ±0.03, S2 ±0.03 μB.", "This is the lowest state found from 16 collinear starts (two more did not converge). On the structure relaxed from parallel spins, rougher runs with fewer k-points give the states these energies in meV per Pa or Np atom, by the share of pairs that are opposed: this order (none of Np–Np at 4.11 Å, none of Np–Pa at 4.11 Å and all of Pa–Pa at 8.40 Å), −211; 2/3 of Np–Np at 4.11 Å, 2/3 of Np–Pa at 4.11 Å and none of Pa–Pa at 8.40 Å, −199; all of Np–Np at 4.11 Å, half of Np–Pa at 4.11 Å and none of Pa–Pa at 8.40 Å, −188; parallel, 0. With each relaxed and with the full k-points, this state lies 220 meV per Pa or Np atom below parallel spins. The list leaves out further states, from −187 up.", "The fillings of the 5f orbitals in these states weren't compared, so some of the difference between them may not be a coupling of the spins. A test from parallel spins can end in the filling that they have here, and so can't rule that out.", "VASP gave no result for the bands, so that hasn't been repeated."], "run_times": {"this_calculation": ["VASP, r²SCAN+rVV10 single point (12 atoms, 18 k-points, spin-polarised, light settings): 17 min on 4 vCPUs (Intel Xeon).", "VASP, r²SCAN+rVV10 single point, 22 runs (spin-polarised): from 9.3 min (12 atoms, 96 k-points, light settings) to 5.8 h (24 atoms, 50 k-points, light settings) on 16 vCPUs, summing to 38 h.", "The learned potential PET-OMat, finite-difference Hessian to precondition DFT's relaxation, 2 runs: 7 s (12 atoms) and 19 s (24 atoms) on 4 vCPUs (Intel Xeon).", "VASP, r²SCAN+rVV10 relaxation (12 atoms, 80 k-points, spin-polarised, 4 steps): 89 min on 16 vCPUs (Intel Xeon).", "VASP, r²SCAN+rVV10 relaxation, 2 runs (24 atoms, 30 k-points, spin-polarised): 69 min (3 steps) and 1.8 h (4 steps) on 32 vCPUs (AMD EPYC).", "VASP, r²SCAN+rVV10 single point, unfinished, 2 runs (24 atoms, spin-polarised, light settings): 6.0 h (60 k-points) and 6.0 h (64 k-points) on 16 vCPUs.", "VASP, r²SCAN+rVV10 single point with band energies, 3 runs (24 atoms, 80 k-points, bands at 75 k-points, spin-polarised): 64 to 74 min each on 32 vCPUs (AMD EPYC), summing to 3.5 h.", "Together these used 1030 vCPU-hours."]}}], "notes_on_the_results": {"notes": ["By their coarse meshes of k-points, the list's energies can be several meV off.", "Spins are parallel out to 8.27 Å, and opposed in all of the Pa–Pa pairs at 8.40 Å and in all of the Np–Np pairs at 8.41 Å. The spins form alternating (001) layers, 8.1 Å apart.", "This is the lowest state found from 18 collinear starts. The list's distances and energies, per Pa or Np atom, are from rougher runs with fewer k-points, on the structure relaxed from parallel spins. With the full k-points, and relaxed only where that promised a gain, this state lies 4.9 meV per Pa or Np atom below parallel spins. Relaxing this order promised next to no gain, so its structure is the one to which the parallel start relaxed. The list leaves out further states, from +3.6 up."]}}